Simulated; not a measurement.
{"series": "Films of Ta(110) between two crystals of Cu(111)", "what_changes": "the film's thickness", "about": "These values are gathered from the members' own records, and the series may have further members that aren't given here. A pair of members is compared in the methods that have both. The methods disagree on it if two put it in opposite orders, each by more than any stated margin, and it's otherwise too close to tell if one is within that margin. Signs are counted likewise. A percentage is null where the mean size is within the margin. Agreement between methods doesn't show that they're right.", "quantities": [{"quantity": "the specific resistance at 300 K, in fΩ m²", "methods_and_checks": ["Landauer transmission at zero bias between perfect leads, by plane-wave DFT, with every method on one structure. The value is 1/G − (1/G₁ + 1/G₂)/2, where G₁ and G₂ are the ballistic conductances of the two leads alone. This method missed its lab check. On sharp joins of 27 pairs of elemental metals, the main method differed from the resistances measured in cold, mostly sputtered multilayers by a factor of 1.8 on average, with 16 too high, and several off by over threefold. A magnet counted by a quarter of the sum of its two spins' resistances. Without the 4 pairs that mix most in those samples the mean factor was 1.6. Where two pairs' measurements differ by over 75%, it ordered them rightly 83% of the time. Through a layer of h-BN it was many orders of magnitude under the one measurement, whose transferred sheet may not have been in clean contact. We found no usable measurement for a conducting liner, a residue or a compound's join."], "members": [{"member": "1 atomic plane of Ta(110)", "note": "14:10:14 cells of Cu:Ta:Cu, with their closest rows 9° apart and strains of up to 2.1%. The Ta is partly rebuilt, with its atoms 0.9 Å from its crystal's sites on average, and up to 1.3 Å. Other forms, in r²SCAN: 0.965 (0.00 J/m² higher).", "r²SCAN": 0.983, "PBEsol": 0.976, "LAK": 0.995}, {"member": "2 atomic planes of Ta(110)", "note": "14:10:14 cells of Cu:Ta:Cu, with their closest rows 9° apart and strains of up to 2.1%. Other forms, in r²SCAN: 1.52 (0.00 J/m² higher).", "r²SCAN": 1.63, "PBEsol": 1.44, "LAK": 1.9}, {"member": "4 atomic planes of Ta(110)", "note": "14:10:14 cells of Cu:Ta:Cu, with their closest rows 9° apart and strains of up to 2.1%.", "r²SCAN": 1.41, "PBEsol": 1.27, "LAK": 1.63}, {"member": "7 atomic planes of Ta(110)", "note": "14:10:14 cells of Cu:Ta:Cu, with their closest rows 9° apart and strains of up to 2.1%.", "r²SCAN": 1.42, "PBEsol": 1.27, "LAK": 1.7}], "agreement": {"margin": 0.02, "all methods": {"on_each_member's_sign": {"agree": 4, "disagree": 0}, "on_each_pair's_order": {"agree": 5, "disagree": 0, "too_close_to_tell": 1}}, "PBEsol against r²SCAN": {"on_each_member's_sign": {"agree": 4, "disagree": 0}, "on_each_pair's_order": {"agree": 5, "disagree": 0, "too_close_to_tell": 1}, "mean_difference": -0.122, "mean_absolute_difference_as_percent_of_the_mean_size": 8.9, "mean_absolute_difference_in_changes_between_members_as_percent_of_their_mean_size": 28.7}, "LAK against r²SCAN": {"on_each_member's_sign": {"agree": 4, "disagree": 0}, "on_each_pair's_order": {"agree": 5, "disagree": 0, "too_close_to_tell": 1}, "mean_difference": 0.196, "mean_absolute_difference_as_percent_of_the_mean_size": 14.4, "mean_absolute_difference_in_changes_between_members_as_percent_of_their_mean_size": 43.8}}}, {"quantity": "the work of adhesion (the least, where several interfaces were parted), in J/m²", "methods_and_checks": ["Plane-wave DFT, at 0 K, with the other methods as single points. Works of adhesion missed our lab check, on 12 similar pairs, nearly all with Cu. Clean cells at 0 K differed from the measurements, most of which were made hot, by 99% of their size on average (10 too high)."], "members": [{"member": "1 atomic plane of Ta(110)", "note": "14:10:14 cells of Cu:Ta:Cu, with their closest rows 9° apart and strains of up to 2.1%. The Ta is partly rebuilt, with its atoms 0.9 Å from its crystal's sites on average, and up to 1.3 Å.", "r²SCAN": 3.96, "PBEsol": 4.15, "RPBE": 3.23}, {"member": "2 atomic planes of Ta(110)", "note": "14:10:14 cells of Cu:Ta:Cu, with their closest rows 9° apart and strains of up to 2.1%.", "r²SCAN": 3.52, "PBEsol": 3.63, "RPBE": 2.79}, {"member": "4 atomic planes of Ta(110)", "note": "14:10:14 cells of Cu:Ta:Cu, with their closest rows 9° apart and strains of up to 2.1%.", "r²SCAN": 3.49, "PBEsol": 3.61, "RPBE": 2.76}, {"member": "7 atomic planes of Ta(110)", "note": "14:10:14 cells of Cu:Ta:Cu, with their closest rows 9° apart and strains of up to 2.1%.", "r²SCAN": 3.49, "PBEsol": 3.61, "RPBE": 2.77}], "agreement": {"margin": 0.05, "all methods": {"on_each_member's_sign": {"agree": 4, "disagree": 0}, "on_each_pair's_order": {"agree": 3, "disagree": 0, "too_close_to_tell": 3}}, "PBEsol against r²SCAN": {"on_each_member's_sign": {"agree": 4, "disagree": 0}, "on_each_pair's_order": {"agree": 3, "disagree": 0, "too_close_to_tell": 3}, "mean_difference": 0.135, "mean_absolute_difference_as_percent_of_the_mean_size": 3.7, "mean_absolute_difference_in_changes_between_members_as_percent_of_their_mean_size": 16.7}, "RPBE against r²SCAN": {"on_each_member's_sign": {"agree": 4, "disagree": 0}, "on_each_pair's_order": {"agree": 3, "disagree": 0, "too_close_to_tell": 3}, "mean_difference": -0.728, "mean_absolute_difference_as_percent_of_the_mean_size": 20.1, "mean_absolute_difference_in_changes_between_members_as_percent_of_their_mean_size": 2.1}}}]}